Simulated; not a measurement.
{"series": "HfO2 with 1 X on cation sites and 1 N on anion sites, in a cell of 32 formula units, stress-free", "what_changes": "the element X", "about": "These values are gathered from the members' own records, and the series may have further members that aren't given here. A pair of members is compared in the methods that have both. The methods disagree on it if two put it in opposite orders, each by more than any stated margin, and it's otherwise too close to tell if one is within that margin. Signs are counted likewise. A percentage is null where the mean size is within the margin. Agreement between methods doesn't show that they're right.", "quantities": [{"quantity": "the monoclinic (P2₁/c) phase's energy over the polar phase's, in meV per formula unit", "methods_and_checks": ["DFT, from structures that the learned potential PET-MAD proposed. Each semilocal functional has its own relaxations, and any other method is a single point on those of r²SCAN+rVV10. The nearest checks against measurements follow, for r²SCAN+rVV10. The tetragonal phase's energy over the monoclinic's at 0 K, against the heats of that change in hot HfO2 and ZrO2: 28% too high on 2 values (mark 30%); the change is 98% off. This missed our marks. Whether the dopants with which one lab found a high remanent polarisation (Y, La, Sr, Ba, Nd, Sm and Er) favour polar over monoclinic HfO2, at 6.25%, more than those with a low one (Al, Ga, In, Mg, Co and Ni): 42 of 42 pairs go the right way. This met our marks. The order within either group wasn't tested. Which way HfO2's phases move with more Y, Sr, Ba, Mg or Ce, against experiment: 5 of 6 go the right way. This met our marks. The wrong one is Mg's."], "members": [{"member": "Nb", "r²SCAN+rVV10": -48.1, "r²SCAN": -65.3, "PBEsol": -64.7, "LDA": -54.0, "HSE06": -73.1}, {"member": "Ta", "r²SCAN+rVV10": -48.2, "r²SCAN": -65.6, "PBEsol": -64.7, "LDA": -53.9, "HSE06": -73.5}, {"member": "V", "r²SCAN+rVV10": -45.1, "r²SCAN": -61.6, "PBEsol": -61.9, "LDA": -50.7, "HSE06": -69.5}], "agreement": {"margin": 2.0, "all methods": {"on_each_member's_sign": {"agree": 3, "disagree": 0}, "on_each_pair's_order": {"agree": 2, "disagree": 0, "too_close_to_tell": 1}}, "r²SCAN against r²SCAN+rVV10": {"on_each_member's_sign": {"agree": 3, "disagree": 0}, "on_each_pair's_order": {"agree": 2, "disagree": 0, "too_close_to_tell": 1}, "mean_difference": -17.0, "mean_absolute_difference_as_percent_of_the_mean_size": 36.1, "mean_absolute_difference_in_changes_between_members_as_percent_of_their_mean_size": 29.0}, "PBEsol against r²SCAN+rVV10": {"on_each_member's_sign": {"agree": 3, "disagree": 0}, "on_each_pair's_order": {"agree": 2, "disagree": 0, "too_close_to_tell": 1}, "mean_difference": -16.6, "mean_absolute_difference_as_percent_of_the_mean_size": 35.3, "mean_absolute_difference_in_changes_between_members_as_percent_of_their_mean_size": 9.7}, "LDA against r²SCAN+rVV10": {"on_each_member's_sign": {"agree": 3, "disagree": 0}, "on_each_pair's_order": {"agree": 2, "disagree": 0, "too_close_to_tell": 1}, "mean_difference": -5.73, "mean_absolute_difference_as_percent_of_the_mean_size": 12.2, "mean_absolute_difference_in_changes_between_members_as_percent_of_their_mean_size": 9.7}, "HSE06 against r²SCAN+rVV10": {"on_each_member's_sign": {"agree": 3, "disagree": 0}, "on_each_pair's_order": {"agree": 2, "disagree": 0, "too_close_to_tell": 1}, "mean_difference": -24.9, "mean_absolute_difference_as_percent_of_the_mean_size": 52.8, "mean_absolute_difference_in_changes_between_members_as_percent_of_their_mean_size": 29.0}}}, {"quantity": "the tetragonal (P4₂/nmc) phase's energy over the polar phase's, in meV per formula unit", "methods_and_checks": ["DFT, from structures that the learned potential PET-MAD proposed. Each semilocal functional has its own relaxations, and any other method is a single point on those of r²SCAN+rVV10. The nearest checks against measurements follow, for r²SCAN+rVV10. The tetragonal phase's energy over the monoclinic's at 0 K, against the heats of that change in hot HfO2 and ZrO2: 28% too high on 2 values (mark 30%); the change is 98% off. This missed our marks. Whether the dopants with which one lab found a high remanent polarisation (Y, La, Sr, Ba, Nd, Sm and Er) favour polar over monoclinic HfO2, at 6.25%, more than those with a low one (Al, Ga, In, Mg, Co and Ni): 42 of 42 pairs go the right way. This met our marks. The order within either group wasn't tested. Which way HfO2's phases move with more Y, Sr, Ba, Mg or Ce, against experiment: 5 of 6 go the right way. This met our marks. The wrong one is Mg's."], "members": [{"member": "Nb", "note": "Its own record lists a doubt. Of the Hf and Zr that could have eight bonds in the tetragonal cell, fewer keep them in r²SCAN (48%) than in r²SCAN+rVV10 (100%). So that cell has distorted there, and part of the difference between the functionals is one of structure.", "r²SCAN+rVV10": 75.4, "PBEsol": 70.8, "LDA": 65.1}, {"member": "Ta", "note": "Its own record lists a doubt. The cell that is listed as tetragonal is so only on average. It has distorted with the cell's own period, and only 35% of the Hf and Zr that could have eight bonds keep them. An undistorted tetragonal phase would lie higher.", "r²SCAN+rVV10": 77.6, "r²SCAN": 74.1, "LDA": 71.3, "HSE06": 69.9}, {"member": "V", "note": "Its own record lists a doubt. The cell that is listed as tetragonal is so only on average. It has distorted with the cell's own period, and only 35% of the Hf and Zr that could have eight bonds keep them. An undistorted tetragonal phase would lie higher.", "r²SCAN+rVV10": 59.3, "r²SCAN": 56.0, "PBEsol": 51.9, "LDA": 53.7, "HSE06": 50.8}]}, {"quantity": "the polar phase's gap, in eV", "methods_and_checks": ["DFT, from structures that the learned potential PET-MAD proposed. Each semilocal functional has its own relaxations, and any other method is a single point on those of r²SCAN+rVV10. The gap counts a defect's level. The nearest checks against measurements follow. The HSE06 gap, against a film of Hf0.5Zr0.5O2: 6% too high on 1 value (mark 10%). This met our marks."], "members": [{"member": "Nb", "r²SCAN+rVV10": 3.62, "r²SCAN": 3.65, "PBEsol": 3.22, "LDA": 3.21, "HSE06": 4.63}, {"member": "Ta", "r²SCAN+rVV10": 4.08, "r²SCAN": 4.11, "PBEsol": 3.62, "LDA": 3.59, "HSE06": 5.11}, {"member": "V", "r²SCAN+rVV10": 2.37, "r²SCAN": 2.39, "PBEsol": 2.05, "LDA": 2.17, "HSE06": 3.74}], "agreement": {"margin": 0.03, "all methods": {"on_each_member's_sign": {"agree": 3, "disagree": 0}, "on_each_pair's_order": {"agree": 3, "disagree": 0}}, "r²SCAN against r²SCAN+rVV10": {"on_each_member's_sign": {"agree": 3, "disagree": 0}, "on_each_pair's_order": {"agree": 3, "disagree": 0}, "mean_difference": 0.0267, "mean_absolute_difference_as_percent_of_the_mean_size": 0.8, "mean_absolute_difference_in_changes_between_members_as_percent_of_their_mean_size": 0.6}, "PBEsol against r²SCAN+rVV10": {"on_each_member's_sign": {"agree": 3, "disagree": 0}, "on_each_pair's_order": {"agree": 3, "disagree": 0}, "mean_difference": -0.393, "mean_absolute_difference_as_percent_of_the_mean_size": 11.7, "mean_absolute_difference_in_changes_between_members_as_percent_of_their_mean_size": 8.2}, "LDA against r²SCAN+rVV10": {"on_each_member's_sign": {"agree": 3, "disagree": 0}, "on_each_pair's_order": {"agree": 3, "disagree": 0}, "mean_difference": -0.367, "mean_absolute_difference_as_percent_of_the_mean_size": 10.9, "mean_absolute_difference_in_changes_between_members_as_percent_of_their_mean_size": 17.0}, "HSE06 against r²SCAN+rVV10": {"on_each_member's_sign": {"agree": 3, "disagree": 0}, "on_each_pair's_order": {"agree": 3, "disagree": 0}, "mean_difference": 1.14, "mean_absolute_difference_as_percent_of_the_mean_size": 33.9, "mean_absolute_difference_in_changes_between_members_as_percent_of_their_mean_size": 21.1}}}, {"quantity": "the barrier to uniform reversal by the tetragonal structure, in meV per formula unit", "methods_and_checks": ["DFT, from structures that the learned potential PET-MAD proposed. Each semilocal functional has its own relaxations, and any other method is a single point on those of r²SCAN+rVV10. A barrier is its top over the starting state, so it leaves out the larger climb from any lower structure on the way. Barriers have no measured values. The nearest checks against measurements follow, for r²SCAN+rVV10. The steepest slope of a uniform reversal's energy against its polarisation, on the route where it's least, against the coercive fields along c of (111) HfO2 films with Ce, Y or Zr: 7.7 times as large on 5 values (mark 50%). This missed our marks. Films switch by nuclei and moving walls."], "members": [{"member": "Nb", "r²SCAN+rVV10": 83.5, "r²SCAN": 83.2, "PBEsol": 82.8, "LDA": 75.7, "HSE06": 76.5}, {"member": "Ta", "r²SCAN+rVV10": 85.8, "r²SCAN": 84.2, "PBEsol": 80.8, "LDA": 80.3, "HSE06": 80.3}, {"member": "V", "r²SCAN+rVV10": 80.9, "r²SCAN": 75.6, "PBEsol": 76.2, "LDA": 82.9, "HSE06": 73.4}], "agreement": {"margin": 2.0, "all methods": {"on_each_member's_sign": {"agree": 3, "disagree": 0}, "on_each_pair's_order": {"agree": 0, "disagree": 2, "too_close_to_tell": 1}}, "r²SCAN against r²SCAN+rVV10": {"on_each_member's_sign": {"agree": 3, "disagree": 0}, "on_each_pair's_order": {"agree": 2, "disagree": 0, "too_close_to_tell": 1}, "mean_difference": -2.4, "mean_absolute_difference_as_percent_of_the_mean_size": 2.9, "mean_absolute_difference_in_changes_between_members_as_percent_of_their_mean_size": 102.0}, "PBEsol against r²SCAN+rVV10": {"on_each_member's_sign": {"agree": 3, "disagree": 0}, "on_each_pair's_order": {"agree": 2, "disagree": 0, "too_close_to_tell": 1}, "mean_difference": -3.47, "mean_absolute_difference_as_percent_of_the_mean_size": 4.2, "mean_absolute_difference_in_changes_between_members_as_percent_of_their_mean_size": 87.8}, "LDA against r²SCAN+rVV10": {"on_each_member's_sign": {"agree": 3, "disagree": 0}, "on_each_pair's_order": {"agree": 1, "disagree": 2}, "mean_difference": -3.77, "mean_absolute_difference_as_percent_of_the_mean_size": 6.1, "mean_absolute_difference_in_changes_between_members_as_percent_of_their_mean_size": 200.0}, "HSE06 against r²SCAN+rVV10": {"on_each_member's_sign": {"agree": 3, "disagree": 0}, "on_each_pair's_order": {"agree": 3, "disagree": 0}, "mean_difference": -6.67, "mean_absolute_difference_as_percent_of_the_mean_size": 8.0, "mean_absolute_difference_in_changes_between_members_as_percent_of_their_mean_size": 40.8}}}, {"quantity": "the barrier to uniform reversal across the cation planes, in meV per formula unit", "methods_and_checks": ["DFT, from structures that the learned potential PET-MAD proposed. Each semilocal functional has its own relaxations, and any other method is a single point on those of r²SCAN+rVV10. A barrier is its top over the starting state, so it leaves out the larger climb from any lower structure on the way. Barriers have no measured values. The nearest checks against measurements follow, for r²SCAN+rVV10. The steepest slope of a uniform reversal's energy against its polarisation, on the route where it's least, against the coercive fields along c of (111) HfO2 films with Ce, Y or Zr: 7.7 times as large on 5 values (mark 50%). This missed our marks. Films switch by nuclei and moving walls."], "members": [{"member": "Nb", "r²SCAN+rVV10": 161.7, "r²SCAN": 175.2, "PBEsol": 160.6, "LDA": 156.6, "HSE06": 190.5}, {"member": "Ta", "r²SCAN+rVV10": 162.5, "r²SCAN": 175.9, "PBEsol": 161.1, "LDA": 156.3, "HSE06": 191.0}, {"member": "V", "r²SCAN+rVV10": 159.6, "r²SCAN": 174.5, "PBEsol": 161.6, "LDA": 156.6, "HSE06": 192.0}], "agreement": {"margin": 2.0, "all methods": {"on_each_member's_sign": {"agree": 3, "disagree": 0}, "on_each_pair's_order": {"agree": 0, "disagree": 0, "too_close_to_tell": 3}}, "r²SCAN against r²SCAN+rVV10": {"on_each_member's_sign": {"agree": 3, "disagree": 0}, "on_each_pair's_order": {"agree": 0, "disagree": 0, "too_close_to_tell": 3}, "mean_difference": 13.9, "mean_absolute_difference_as_percent_of_the_mean_size": 8.6, "mean_absolute_difference_in_changes_between_members_as_percent_of_their_mean_size": null}, "PBEsol against r²SCAN+rVV10": {"on_each_member's_sign": {"agree": 3, "disagree": 0}, "on_each_pair's_order": {"agree": 0, "disagree": 0, "too_close_to_tell": 3}, "mean_difference": -0.167, "mean_absolute_difference_as_percent_of_the_mean_size": 0.9, "mean_absolute_difference_in_changes_between_members_as_percent_of_their_mean_size": null}, "LDA against r²SCAN+rVV10": {"on_each_member's_sign": {"agree": 3, "disagree": 0}, "on_each_pair's_order": {"agree": 0, "disagree": 0, "too_close_to_tell": 3}, "mean_difference": -4.77, "mean_absolute_difference_as_percent_of_the_mean_size": 3.0, "mean_absolute_difference_in_changes_between_members_as_percent_of_their_mean_size": null}, "HSE06 against r²SCAN+rVV10": {"on_each_member's_sign": {"agree": 3, "disagree": 0}, "on_each_pair's_order": {"agree": 0, "disagree": 0, "too_close_to_tell": 3}, "mean_difference": 29.9, "mean_absolute_difference_as_percent_of_the_mean_size": 18.5, "mean_absolute_difference_in_changes_between_members_as_percent_of_their_mean_size": null}}}, {"quantity": "the barrier on the lowest free path found, in meV per formula unit", "methods_and_checks": ["DFT, from structures that the learned potential PET-MAD proposed. Each semilocal functional has its own relaxations, and any other method is a single point on those of r²SCAN+rVV10. A barrier is its top over the starting state, so it leaves out the larger climb from any lower structure on the way. On a free path the rows of atoms needn't reverse in step, so its barrier depends on the cell's size. The main method is r²SCAN+rVV10. The other methods have only the saddle that is highest in the main one. Barriers have no measured values. The nearest checks against measurements follow, for r²SCAN+rVV10. The steepest slope of a uniform reversal's energy against its polarisation, on the route where it's least, against the coercive fields along c of (111) HfO2 films with Ce, Y or Zr: 7.7 times as large on 5 values (mark 50%). This missed our marks. Films switch by nuclei and moving walls."], "members": [{"member": "Nb", "r²SCAN+rVV10": 60.2, "r²SCAN": 65.0, "PBEsol": 58.6, "LDA": 58.0}, {"member": "Ta", "r²SCAN+rVV10": 59.8, "r²SCAN": 64.4, "PBEsol": 58.4, "LDA": 57.9}, {"member": "V", "r²SCAN+rVV10": 60.2, "PBEsol": 58.7, "LDA": 57.1}]}, {"quantity": "the polarisation that reverses by the tetragonal structure, in μC/cm²", "methods_and_checks": ["DFT, from structures that the learned potential PET-MAD proposed. Each semilocal functional has its own relaxations, and any other method is a single point on those of r²SCAN+rVV10. The nearest checks against measurements follow, for r²SCAN+rVV10. The polarisation by the tetragonal route, against spontaneous ones inferred from Y-doped HfO2 films: 12% off on 3 values (mark 20%). This met our marks. That polarisation, against √3 times the remanent one of (111) HfO2 films with Ce, Y or Zr: 2.1 times as large on 5 values (mark 20%); the changes are 46% off; 2 of 2 go the right way. This missed our marks. A remanent value counts only the part of a film that is polar and switches."], "members": [{"member": "Nb", "r²SCAN+rVV10": 53.9, "r²SCAN": 51.9, "PBEsol": 54.3, "LDA": 56.8}, {"member": "Ta", "r²SCAN+rVV10": 54.0, "r²SCAN": 52.0, "PBEsol": 54.4, "LDA": 56.8}, {"member": "V", "r²SCAN+rVV10": 51.8, "r²SCAN": 49.5, "PBEsol": 52.3, "LDA": 55.5}], "agreement": {"margin": 0.3, "all methods": {"on_each_member's_sign": {"agree": 3, "disagree": 0}, "on_each_pair's_order": {"agree": 2, "disagree": 0, "too_close_to_tell": 1}}, "r²SCAN against r²SCAN+rVV10": {"on_each_member's_sign": {"agree": 3, "disagree": 0}, "on_each_pair's_order": {"agree": 2, "disagree": 0, "too_close_to_tell": 1}, "mean_difference": -2.1, "mean_absolute_difference_as_percent_of_the_mean_size": 3.9, "mean_absolute_difference_in_changes_between_members_as_percent_of_their_mean_size": 13.6}, "PBEsol against r²SCAN+rVV10": {"on_each_member's_sign": {"agree": 3, "disagree": 0}, "on_each_pair's_order": {"agree": 2, "disagree": 0, "too_close_to_tell": 1}, "mean_difference": 0.433, "mean_absolute_difference_as_percent_of_the_mean_size": 0.8, "mean_absolute_difference_in_changes_between_members_as_percent_of_their_mean_size": 4.5}, "LDA against r²SCAN+rVV10": {"on_each_member's_sign": {"agree": 3, "disagree": 0}, "on_each_pair's_order": {"agree": 2, "disagree": 0, "too_close_to_tell": 1}, "mean_difference": 3.13, "mean_absolute_difference_as_percent_of_the_mean_size": 5.9, "mean_absolute_difference_in_changes_between_members_as_percent_of_their_mean_size": 40.9}}}, {"quantity": "the polarisation that reverses across the cation planes, in μC/cm²", "methods_and_checks": ["DFT, from structures that the learned potential PET-MAD proposed. Each semilocal functional has its own relaxations, and any other method is a single point on those of r²SCAN+rVV10. The nearest checks against measurements follow, for r²SCAN+rVV10. The polarisation by the tetragonal route, against spontaneous ones inferred from Y-doped HfO2 films: 12% off on 3 values (mark 20%). This met our marks. That polarisation, against √3 times the remanent one of (111) HfO2 films with Ce, Y or Zr: 2.1 times as large on 5 values (mark 20%); the changes are 46% off; 2 of 2 go the right way. This missed our marks. A remanent value counts only the part of a film that is polar and switches."], "members": [{"member": "Nb", "r²SCAN+rVV10": 67.7, "r²SCAN": 69.0, "PBEsol": 67.4, "LDA": 67.1}, {"member": "Ta", "r²SCAN+rVV10": 67.9, "r²SCAN": 69.2, "PBEsol": 67.6, "LDA": 67.3}, {"member": "V", "r²SCAN+rVV10": 69.7, "r²SCAN": 71.5, "PBEsol": 69.4, "LDA": 67.7}], "agreement": {"margin": 0.3, "all methods": {"on_each_member's_sign": {"agree": 3, "disagree": 0}, "on_each_pair's_order": {"agree": 2, "disagree": 0, "too_close_to_tell": 1}}, "r²SCAN against r²SCAN+rVV10": {"on_each_member's_sign": {"agree": 3, "disagree": 0}, "on_each_pair's_order": {"agree": 2, "disagree": 0, "too_close_to_tell": 1}, "mean_difference": 1.47, "mean_absolute_difference_as_percent_of_the_mean_size": 2.1, "mean_absolute_difference_in_changes_between_members_as_percent_of_their_mean_size": 25.0}, "PBEsol against r²SCAN+rVV10": {"on_each_member's_sign": {"agree": 3, "disagree": 0}, "on_each_pair's_order": {"agree": 2, "disagree": 0, "too_close_to_tell": 1}, "mean_difference": -0.3, "mean_absolute_difference_as_percent_of_the_mean_size": 0.4, "mean_absolute_difference_in_changes_between_members_as_percent_of_their_mean_size": 0.0}, "LDA against r²SCAN+rVV10": {"on_each_member's_sign": {"agree": 3, "disagree": 0}, "on_each_pair's_order": {"agree": 2, "disagree": 0, "too_close_to_tell": 1}, "mean_difference": -1.07, "mean_absolute_difference_as_percent_of_the_mean_size": 1.6, "mean_absolute_difference_in_changes_between_members_as_percent_of_their_mean_size": 70.0}}}]}